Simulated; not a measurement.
{"formula": "Ba3SnTeS4", "space_group": "Cmcm", "property": "point defect", "of": {"defect": "Al on Sn's site"}, "method": {"name": "HSE06 supercell at one k-point, with the atoms held where r²SCAN+rVV10 left them after a search in PBEsol, and corrected for its size", "program": "VASP 6.6.1, with our DFT code for the band gap and the permittivities, and pydefect 0.10.1 for the correction", "known_error": "Only two deep acceptors' levels were checked, which were 0.06 and 0.13 eV deeper than measured; it binds localised holes less deeply than our study in r²SCAN, by up to 2 eV in the widest gaps."}, "notes": ["Charges from +1 to −1 were calculated, in a supercell of 54 atoms whose images lie 9.8 Å apart. There, at one mean-value k-point, away from Γ, VASP relaxed ten defect structures with PBEsol, and then, with r²SCAN+rVV10, the best at each charge that the defect held. A relaxation stops, often at its first step in the second functional, once it is predicted to gain under 4 meV more in the first or 8 meV in the second, and that gain is counted. One that runs out of steps may have up to 50 meV left. The size correction (after Kumagai and Oba) uses a static permittivity of 13 to 27 by axis.", "This Al has no valence electron left to give once the defect's charge is −1, so at +1 the further holes are on the host's atoms. Only the nearest neighbours are listed, so longer bonds may be left out.", "The remaining notes are on the crystal's structure and ground state.", "The gap in r²SCAN+rVV10 is typically 20 to 30% too narrow, by our tests.", "With spin–orbit coupling a gap in r²SCAN+rVV10 is usually too narrow, so it needn't be nearer the real one than the gap without."], "caution": "Some of these results are doubtful; see the notes after them.", "values": {"host_band_gap_eV": 2.76, "stable_charges": null, "transition_levels": [{"charges": "+1/-1", "above_valence_band_eV": null, "below_conduction_band_eV": null}]}, "structure": {"cell": {"a": 6.968, "b": 16.442, "c": 9.795}, "sites": [["Ba", "4c", 0, 0.0498, 0.25], ["Ba", "8f", 0, 0.3456, 0.0164], ["Sn", "4c", 0, 0.8162, 0.25], ["Te", "4c", 0, 0.504, 0.25], ["S", "8f", 0, 0.1068, 0.5475], ["S", "8g", 0.2264, 0.2313, 0.25]], "relaxed_in": "r²SCAN+rVV10", "starting_structure": "a calculated one from the Open Quantum Materials Database"}, "ground_state": {"method": "r²SCAN+rVV10", "program": "our DFT code", "energy_above_hull_meV_per_atom": 10, "magnetic_order": "none"}, "notes_on_the_results": {"notes": ["VASP then ran HSE06 on three of the defect's structures and on the perfect cell, with the atoms held. Those are the states that were stable in r²SCAN or might become so, and the hybrid hasn't tested any other charge. The valence-band top is the perfect cell's highest level, moved by r²SCAN's step from its k-point to the true top, and the gap of 2.8 eV is HSE06's by our DFT code. These values leave out spin–orbit coupling, which narrows the ground state's gap by 0.13 eV.", "As the Fermi level rises through the gap, the defect's charge seems to go from +1 to −1. (+1/−1) isn't settled: at a charge of 0, the study in r²SCAN, with self-interaction taken out, traps its hole, and the hybrid binds it less than that study does, and by under 0.6 eV if at all, on a structure from that study. Whatever that state's energy, the charges +1 and −1 cross 0.23 eV above the valence-band top and 2.53 eV below the conduction-band bottom, so the acceptor level is at least that deep. The charge of +1 may not be stable at all, since the state at a charge of 0 may lie lower.", "Counting from the valence-band top, the study from r²SCAN+rVV10's energies, in the same gap, has (0/−1) at 0.52 eV. That study's energy at a charge of 0 isn't plain r²SCAN's, whose self-interaction tends to spread a carrier. The trapped hole's energy is taken from its orbital, as calculated in the same structure without that carrier.", "At a charge of −1, it has 4 S at 2.23 Å, where Sn had 4 S at 2.36 Å. At a charge of +1, it has 4 S at 2.13 to 2.31 Å, where Sn had 4 S at 2.36 Å, and lies 0.4 Å off the site, and one S atom has moved 1.3 Å off its site, and two S have formed a bond of 2.14 Å.", "With self-interaction taken out, the study in r²SCAN traps a hole 0.52 eV from the valence-band top, at a charge of 0. Methods can differ by half an eV or more on such a carrier, even on one structure.", "These further numbers aren't settled. A state at a charge of 0 isn't counted, since a carrier is bound less than in r²SCAN with its self-interaction taken out. If it is counted, then by HSE06's own states, at +1, 0 and −1, the metastable (0/−1) lies 0.21 eV above the valence-band top.", "No starting structure put a second hole into the first one's distortion, so a state with two may lie lower than any here, which would deepen its level or add one.", "HSE06 often makes so wide a gap too narrow, by a few tenths of an eV or, in the widest, by over 2 eV, so levels may lie further from one edge or both than is given, and one just inside the true gap may be missed."]}, "run_times": {"this_property": ["Our DFT code, r²SCAN single point, 2 runs (18 atoms): 21 s (72 k-points) and 22 s (24 k-points) on 4 vCPUs (AMD EPYC).", "Our DFT code, r²SCAN single point with band energies (18 atoms, 24 k-points, bands at 49 k-points): 18 s on 16 vCPUs (AMD EPYC).", "Our DFT code, r²SCAN single point with band energies (18 atoms, 24 k-points, bands at 8 k-points): 21 s on 4 vCPUs (AMD EPYC).", "Our DFT code, HSE06 single point (18 atoms, 32 k-points): 1.9 min on 32 vCPUs (Intel Xeon).", "Our DFT code, r²SCAN single point with band energies (18 atoms, 45 k-points, bands at 4 k-points): 22 s on 4 vCPUs (Intel Xeon).", "Our DFT code, r²SCAN DFPT Γ-point phonons, permittivity and Born charges with their ground state (18 atoms, 36 k-points, further k-points of its own for the field's response): 56 s on 16 vCPUs (AMD EPYC).", "Our DFT code, r²SCAN DFPT Γ-point phonons with their ground state (18 atoms, 120 k-points): 73 s on 16 vCPUs (AMD EPYC).", "pydefect, finite-size charge corrections, 16 runs: 2 to 5 s each on 4 vCPUs, summing to 51 s.", "Its runs, timed or not, include those on the perfect crystal, and the semilocal search for the defect's structures."]}}